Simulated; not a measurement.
{"formula": "Rb2MgU2Se6", "space_group": "C2/m", "property": "magnetic ground state among collinear orders", "method": {"name": "r²SCAN+rVV10", "program": "dft", "known_error": "On compounds of Ce, Yb and the actinides in our tests, it told rightly whether a magnet has a net moment or is an antiferromagnet in 29 of 41, and gave moments to 30 of 43 that have no magnetic order. Its competing phases and elements may have used any of our builds. Put on one zero, their energies agreed within 0.13 meV per atom in nine of ten, but about one magnetic run in fifty ended in another state."}, "notes": ["The moments are spins alone, and a site's is that within a sphere whose radius is about 0.4 of its atom's shortest bond.", "A label such as Se1 counts that element's sites, in the structure's order.", "The values with spin–orbit coupling rest on a further run, with no atom moved and the spins started along c. All the others leave it out. A small change in an actinide's spin doesn't show that the coupling matters little.", "The polarisation is averaged over about 0.1 eV.", "A partly filled 5f shell has several states in r²SCAN, and a calculation can end in one that is up to 0.1 eV per atom above the lowest, with another gap and another ranking of the magnetic orders.", "The moments on uranium are the spins alone, without the orbital moment, which opposes the spin and is usually as large or larger. The real moments on uranium, and their order, may be quite different, or they may vanish.", "The ground state's two gaps alone don't show whether spin–orbit coupling has inverted the bands.", "r²SCAN+rVV10 can give a metal moments that are too large, or that the real one lacks, and can choose the wrong order."], "caution": "Some of these results are doubtful; see the notes after them.", "structure": {"cell": {"a": 7.113, "b": 12.3, "c": 8.396, "beta": 106.25}, "sites": [["Rb", "4g", 0, 0.165, 0], ["Mg", "2c", 0, 0, 0.5], ["U", "4h", 0, 0.3336, 0.5], ["Se", "4i", 0.267, 0, 0.3101], ["Se", "8j", 0.2299, 0.1663, 0.6926]], "relaxed_in": "r²SCAN+rVV10", "starting_structure": "a calculated one from the Alexandria database"}, "values": {"magnetic_order": "ferromagnetic", "kind_of_order_is_decided_in_this_method": false, "net_moment_μB_per_formula_unit": 4.0, "magnetisation_T": 0.13, "site_moments_μB": {"U": 2.03, "Se1": -0.08, "Se2": -0.08}, "spin_polarisation_at_fermi_level_percent": 100, "whole_band_gap_of_the_insulating_spin_eV": 2.79, "with_spin_orbit": {"sizes_of_spin_moments_μB": {"U": 1.88}, "net_spin_moment_μB_per_formula_unit": 3.78}, "without_it_on_the_same_k_points": {"sizes_of_spin_moments_μB": {"U": 2.03}, "net_spin_moment_μB_per_formula_unit": 4.0}, "list_of_orders": [{"order": "spins opposed in none of the U–U pairs at 4.10 Å and all at 8.40 Å", "energy_meV_per_magnetic_atom": 0.0}, {"order": "parallel spins", "energy_meV_per_magnetic_atom": 0}, {"order": "spins opposed in 1/3 of the U–U pairs at 4.10 Å and none at 8.40 Å", "energy_meV_per_magnetic_atom": 11.3}, {"order": "spins opposed in 1/3 of the U–U pairs at 4.10 Å and all at 8.40 Å", "energy_meV_per_magnetic_atom": 11.3}, {"order": "spins opposed in all of the U–U pairs at 4.10 Å and none at 8.40 Å", "energy_meV_per_magnetic_atom": 82}]}, "ground_state": {"method": "r²SCAN+rVV10", "program": "dft", "energy_above_hull_meV_per_atom": 18}, "notes_on_the_results": {"notes": ["By their coarse meshes of k-points, the list's energies can be several meV off.", "The magnetic order is undecided, since the lowest states are too close to rank with confidence. One of them has opposed spins and no net moment, and the values are for another.", "This is the lowest state found from 14 collinear starts. The list's distances and energies, per U, are from rougher runs with fewer k-points, on the structure relaxed from parallel spins. With the full k-points, and relaxed only where that promised a gain, the best other state lies within 0.1 meV per U of it. The list leaves out further states, from +82 up.", "It is a half-metal, with its gap in the minority spin. r²SCAN puts the filled 5f levels of uranium too high and the empty ones too low, which can close a gap, and then makes its magnetic order and spin polarisation unreliable."]}}